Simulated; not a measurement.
{"formula": "Ca2CoRu3Ge4", "space_group": "P-4m2", "property": "phonon-limited electrical resistivity", "method": {"name": "An attempt at harmonic phonons and their coupling to each spin's electrons by linear response in PBEsol, without spin–orbit coupling", "program": "dft", "known_error": "It leaves out magnons and disorder of the spins, and in our tests it gave 0.24 to 0.79 times the measured resistivities of seven magnets that are ordered at 300 K, and Fe's current a polarisation of 21%, against 77% measured in a film (arXiv:2412.20531)."}, "notes": ["It's in PBEsol since we don't run r²SCAN's linear response on magnets.", "The remaining notes are on the crystal's structure and ground state.", "r²SCAN puts the magnetic metals Cr, Fe and Co too low in energy beside many of their compounds, so one that has been made can seem unstable, most of all where that element is among its competing phases."], "caution": "The crystal's structure or ground state is in some doubt; see the notes after the results.", "structure": {"cell": {"a": 4.161, "c": 10.157}, "sites": [["Ca", "2g", 0, 0.5, 0.2486], ["Co", "1a", 0, 0, 0], ["Ru", "1b", 0.5, 0.5, 0], ["Ru", "1c", 0.5, 0.5, 0.5], ["Ru", "1d", 0, 0, 0.5], ["Ge", "2g", 0, 0.5, 0.6214], ["Ge", "2g", 0, 0.5, 0.8839]], "relaxed_in": "r²SCAN", "starting_structure": "a calculated one, made by putting other elements into a structure from the Materials Project or the Crystallography Open Database and relaxing it with the learned potential PET-OMat"}, "values": {"resistivity_300K_microohm_cm": null}, "ground_state": {"method": "r²SCAN", "program": "dft", "energy_above_hull_meV_per_atom": 15, "magnetic_order": "antiferromagnetic"}, "notes_on_the_results": {"notes": ["No value is given. PBEsol loses its moments, so the response would be of another state than the ground state's. Either state may be the real one.", "The remaining notes are on the crystal's structure and ground state.", "Only some starts reach its moments, and DFT often gives such a metal moments that the real one lacks, so this one's may not be real."]}, "run_times": {"this_property": ["PBEsol single point (20 atoms, 36 k-points, spin-polarised): 48 s on 4 vCPUs (Intel Xeon).", "PBEsol single point, 2 runs (20 atoms, 280 k-points): 13 s and 60 s (spin-polarised) on 16 vCPUs.", "PBEsol relaxation (20 atoms, 120 k-points, 6 steps): 30 s on 16 vCPUs (Intel Xeon).", "Together these used 31 vCPU-minutes."]}}